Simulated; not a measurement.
{"formula": "RbTlGeS3", "space_group": "C2/m", "property": "refractive index and optical absorption", "method": {"name": "r²SCAN+rVV10 by independent particles, moved to HSE06's gap, without excitons, local fields, phonons or spin–orbit coupling", "program": "dft", "known_error": "In our tests on 54 crystals with direct gaps over 1.2 eV, it missed the refractive index measured below the gap by 3% on average, while Abbe numbers were about a quarter too high, and absorption near the edge was often only half the measured."}, "notes": ["If p, d or f levels of Tl form a band edge, spin–orbit coupling mixes them, which can brighten a weak or forbidden transition, though not one that parity forbids.", "The onsets share the error of HSE06's gap. In our tests on 150 semiconductors to which it gave 1 to 4 eV, HSE06 missed the measured gap by 0.3 eV on average, and was up to about 1 eV too narrow in ionic ones.", "Coordinates of k are in the reciprocal axes of the conventional cell.", "The remaining notes are on the crystal's structure and ground state.", "The gap in r²SCAN+rVV10 is typically 20 to 30% too narrow, by our tests."], "values": {"refractive_index_at_long_wavelengths": 2.28, "electronic_permittivity": 5.21, "refractive_index_at_589_nm": 2.43, "refractive_index_at_589_nm_by_polarisation": {"along b": 2.34, "at 23° from a": 2.39, "at 57° from c": 2.55}, "birefringence_at_long_wavelengths": 0.176, "birefringence_at_589_nm": 0.209, "abbe_number": 10, "onset_of_direct_absorption_at_1_per_μm_eV": 3.05, "onset_above_band_gap_eV": 0.5, "onset_of_direct_absorption_at_10_per_μm_eV": 3.29, "direct_absorption_at_589_nm_per_μm": 0, "efficiency_of_an_ideal_solar_cell_0.5_μm_thick_by_direct_absorption_percent": 3.4}, "structure": {"cell": {"a": 12.91, "b": 6.743, "c": 9.463, "beta": 124.53}, "sites": [["Rb", "4i", 0.2035, 0, 0.8264], ["Tl", "4i", 0.4013, 0, 0.6124], ["Ge", "4i", 0.1169, 0, 0.1886], ["S", "4g", 0, 0.2481, 0], ["S", "4i", 0.1108, 0, 0.4125], ["S", "4i", 0.3055, 0, 0.2444]], "relaxed_in": "r²SCAN+rVV10", "starting_structure": "a calculated one, made by putting other elements into a structure from the Materials Project or the Crystallography Open Database and relaxing it with the learned potential PET-OMat"}, "ground_state": {"method": "r²SCAN+rVV10", "program": "dft", "energy_above_hull_meV_per_atom": 0, "magnetic_order": "none"}, "notes_on_the_results": {"notes": ["Every transition is moved up by 0.54 eV, which makes the least direct gap 2.96 eV, as in HSE06. The band gap in HSE06 is 2.55 eV, and without phonons nothing is absorbed between the two.", "The transition across r²SCAN+rVV10's least direct gap, at the zone-boundary point k = (0, 0, 0.5), is forbidden or nearly so: its Kane energy 2|p|²/m is under 0.01 eV. The first transition at that point whose mean Kane energy is 1 eV or more lies 1.55 eV higher.", "The polarisations' onsets lie close together: their spread, from where one reaches 1 per μm to where all do, is 0.07 eV.", "Up to 10 eV, the mean ε₂, smoothed by 0.1 eV, has a peak of 7.9 at 7.2 eV.", "Sunlight (AM1.5G) offers 5.6 mA/cm² above the band gap of 2.55 eV, of which a film 500 nm thick on a mirror, with no reflection at its front, absorbs 1.7 by direct transitions. With only the radiative loss of a perfect absorber with that gap, a film's efficiency would be 3.4%. With so indirect a gap a real film also absorbs with a phonon's help, as silicon does, and could be far more efficient."]}, "run_times": {"this_property": ["HSE06 single point with band energies (12 atoms, 36 k-points, bands at 3 k-points): 17 s on 16 vCPUs (AMD EPYC).", "r²SCAN+rVV10 single point with independent-particle optics (12 atoms, 60 k-points, 115 bands, k·p interpolation between the k-points): 1.8 min on 4 vCPUs (Intel Xeon).", "r²SCAN+rVV10 single point with independent-particle optics (12 atoms, 60 k-points, 1 k-point for the optics, 23 empty bands): 46 s on 4 vCPUs (Intel Xeon).", "Together these used 15 vCPU-minutes."]}}